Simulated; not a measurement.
{"formula": "MgSc2SnO6", "space_group": "R3", "property": "surface energy and band edges", "of": {"face": "(0 0 0 1)", "terminations": ["Sc, with 3 O at 0.85 Å and Sn at 1.78 Å beneath it as cut", "Mg, with 3 O at 0.88 Å beneath it as cut"]}, "method": {"name": "r²SCAN on a slab", "program": "dft"}, "notes": ["The cut breaks 12.4 Mg–O (2.19 Å) and 12.4 Sc–O (2.19 Å) bonds per nm², for the two new faces together.", "The slab's two sides differ, so its energy and stress are their means, and any pair of numbers is in the order of the terminations.", "The slab is bare and stoichiometric. A learned potential (PET-OMat) chose its cut.", "The values leave out spin–orbit coupling.", "The remaining notes are on the crystal's structure and ground state.", "The gap in r²SCAN is typically 20 to 30% too narrow, by our tests."], "caution": "Some of these results are doubtful; see the notes after them.", "values": {"mean_surface_energy_J_per_m2": null, "ionisation_energy_eV": null, "electron_affinity_eV": null}, "structure": {"cell": {"a": 5.295, "c": 14.203}, "sites": [["Mg", "3a", 0, 0, 0], ["Sc", "3a", 0, 0, 0.2128], ["Sc", "3a", 0, 0, 0.7119], ["Sn", "3a", 0, 0, 0.5037], ["O", "9b", 0.0024, 0.704, 0.6043], ["O", "9b", 0.009, 0.3074, 0.1055]], "relaxed_in": "r²SCAN", "starting_structure": "a calculated one from the Alexandria database", "slab": {"atoms": 50, "thickness_A": 23.7, "surface_cell": {"a": 5.29, "b": 5.29, "gamma": 120.0}}}, "ground_state": {"method": "r²SCAN", "program": "dft", "energy_above_hull_meV_per_atom": 41, "magnetic_order": "none"}, "notes_on_the_results": {"notes": ["As cut, the slab has an electric field inside, from a polar cut or from charge that passes between its sides, and it wasn't relaxed. Another termination of this face needn't have one. Such a field tilts a slab's levels, and makes its energy depend on its thickness. So its figures are unreliable, and none is given as a value."], "on_the_method": {"known_error": "None applies, since it gives no value."}}, "run_times": {"this_property": ["The learned potential PET-OMat, first guess at the structure, which DFT may not use (10 atoms): 8 s on 4 vCPUs (Intel Xeon).", "The learned potential PET-OMat, screening and relaxations of candidate slabs, 6 runs (at most 128 atoms): from 1.7 min (1 face) to 8.1 min (14 faces) on 16 vCPUs (AMD EPYC), summing to 20 min.", "r²SCAN single point, 18 runs: from 18 s (50 atoms, 16 k-points, cell with vacuum) to 5.3 min (90 atoms, 55 k-points, cell with vacuum) on 16 vCPUs (Intel Xeon), summing to 28 min.", "r²SCAN single point, 7 runs: from 14 s (10 atoms, 96 k-points) to 49 s (40 atoms, 6 k-points, cell with vacuum) on 4 vCPUs (Intel Xeon), summing to 2.3 min.", "r²SCAN relaxation in a fixed cell, 2 runs (9 k-points, cell with vacuum): 50 s (40 atoms, 8 steps) and 62 s (60 atoms, 6 steps) on 16 vCPUs (Intel Xeon).", "r²SCAN single point with band energies (60 atoms, 12 k-points, bands at 29 k-points, cell with vacuum): 94 s on 16 vCPUs (Intel Xeon).", "r²SCAN single point with band energies (10 atoms, 4×4×4 k-mesh, bands at 1 k-point): 7 s on 4 vCPUs (Intel Xeon).", "HSE06 single point with band energies (10 atoms, 4×4×4 k-mesh, bands at 2 k-points): 17 s on 16 vCPUs (AMD EPYC).", "HSE06 single point (40 atoms, 6 k-points, cell with vacuum): 56 s on 16 vCPUs (AMD EPYC).", "Together these used 14 vCPU-hours.", "These runs were for 7 cuts of its faces together."]}}